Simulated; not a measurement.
{"formula": "RhPt4Cu5", "space_group": "P-1", "property": "Bader charges", "method": {"name": "r²SCAN, with Bader's analysis of the density", "program": "our DFT code", "known_error": "In our tests on over 100 crystals, our DFT code's and VASP's mean charges of an element differed by 0.01 e in the median, and by about 0.3 e at most, in perchlorates, where our DFT code's match a calculation with all the electrons."}, "notes": ["Sites are numbered by element in the order of the structure's list, and are given only where an element's atoms differ by 0.05 e or more.", "A Bader charge is not an oxidation state: in a salt it's usually smaller, and in an alloy it also counts how the atoms share the space.", "Our own script averages the atoms' charges, and gives any maximum of the density on a bond between two like atoms of a non-metal or metalloid to those atoms.", "Electrons between the atoms, as in an electride, count as an atom's unless the density has a maximum there.", "The values leave out spin–orbit coupling."], "structure": {"cell": {"a": 4.619, "b": 5.297, "c": 5.995, "alpha": 77.24, "beta": 74.68, "gamma": 73.53}, "sites": [["Rh", "1a", 0, 0, 0], ["Pt", "2i", 0.1971, 0.3045, 0.6029], ["Pt", "2i", 0.3971, 0.1075, 0.1969], ["Cu", "1c", 0, 0.5, 0], ["Cu", "2i", 0.2005, 0.7977, 0.6024], ["Cu", "2i", 0.4016, 0.5983, 0.1994]], "relaxed_in": "r²SCAN", "starting_structure": "a calculated one from the Alexandria database"}, "values": {"mean_charges_e": {"Rh": 0.04, "Pt": -0.43, "Cu": 0.33}, "charges_of_unlike_sites_e": {"Cu1": 0.27, "Cu2": 0.36, "Cu3": 0.34}, "mean_basin_volumes_Å3": {"Rh": 14.1, "Pt": 16.8, "Cu": 10.5}}, "ground_state": {"method": "r²SCAN", "program": "our DFT code", "energy_above_hull_meV_per_atom": 42, "magnetic_order": "none"}, "run_times": {"this_property": ["Our DFT code, r²SCAN single point with Bader charges (10 atoms, 693 k-points): 29 s on 16 vCPUs (AMD EPYC)."]}}